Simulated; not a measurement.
{"material": "amorphous SiO₂/largely crystalline HfO₂ with an oxide layer of 75% Te and 25% La", "family": "dipole layers between amorphous silica and largely crystalline hafnia", "design": {"dopant": "Te", "codopant": "La", "share": 25}, "added_cations_1e14_per_cm2": {"La": 1.81, "Te": 5.44}, "method": "Learned potentials made this structure. NEP89 quenched the two films, and PET-MAD relaxed them, and then, with every mass set to 25 u, melted the middle of the stack at 5000 K, held it at 3200 K for 4.5 ps, cooled it to 1400 K in 9 ps and then to 100 K, and relaxed it. r²SCAN at 500 eV (PAW, Γ point, dipole correction) then relaxed it for up to 12 steps, towards 0.12 eV/Å. Atoms tagged 0 stayed where the potentials put them, and those tagged 2 moved as one body. The undoped stacks' and crystalline oxides' values were calculated beforehand in the DFT code, with the same PAW files. A threshold shift is the vacuum step of a blank, which is the same stack with a layer of HfO₂, less this stack's.", "check_against_measurements": "This method missed its check: for six elements, differences between mean shifts were 0.32 V off, where 0.25 was allowed and predicting no change gives 0.44. That supports a large change's direction, and not its size. The other quantities are unchecked. No measured shift was compared for Te.", "limits": "There is no silicon channel, gate metal or fixed charge, and the layer was put at the interface by hand. The potentials have no explicit long-range electrostatics. PET-MAD's energies favour large dipoles more than r²SCAN's do, so it probably exaggerates differences between layers. The slab's free faces can set its gap. The melt's height is fixed by an assumed volume for each oxide, which the added thickness mostly repeats.", "note": "This is one small glass. Its step scatters from glass to glass by 0.6 to 1.2 V, depending on the layer, so only the mean of many is a prediction. A state's shares are as the DFT code divides it among the atoms, and another division would give other shares.", "zero_of_the_shifts": "The blank only adds HfO₂ to HfO₂, which should shift nothing, yet its vacuum step lies 0.26 ± 0.05 V from that of the stack with no layer, for an unknown cause. So the zero of these shifts is unsure by about that much, and those from the blank were mostly more negative than the measured ones.", "threshold_shift_of_all_cells_V": {"mean": -0.716, "standard_error": 0.081, "cells": 128, "mean_from_the_stack_with_no_layer": -0.451}, "r2SCAN": {"vacuum_step_hafnia_less_silica_eV": -1.335, "slab_gap_eV": 3.477, "highest_filled_state_shares": {"O": 0.95, "Si": 0.0, "Hf": 0.04, "Te": 0.0, "La": 0.0}, "lowest_empty_state_shares": {"O": 0.46, "Si": 0.02, "Hf": 0.01, "Te": 0.51, "La": 0.01}, "threshold_shift_V": -0.031, "largest_force_left_eV_per_angstrom": 0.44, "dopants": {"La": {"effective_coordination_number": 4.39, "oxygen_bond_angstrom": 2.35, "share_of_its_oxygens_on_Si": 0.4, "share_of_its_oxygens_on_Hf": 0.3}, "Te": {"effective_coordination_number": 3.07, "oxygen_bond_angstrom": 1.904, "share_of_its_oxygens_on_Si": 0.24, "share_of_its_oxygens_on_Hf": 0.41}}, "Si_O_Si_bridges": 42, "oxygens_on_one_Si": 12, "O_O_bonds": 0}, "structure_from_the_learned_potentials": {"cell_angstrom": [10.5, 10.5, 30.0], "elements": "O O O O O Si Si O Si Si Si Si O O O O O O Si O O O Si O Si Si O Si Si O O O O O O Si O O O O Si O O O O Si Si Si O O O Si Si Si O O O O O O O Si O O O Si O O Si Si O O Hf O O O Hf Hf O O O O Hf O O Hf O O Hf O Hf O O O Hf O O O O O Hf Hf O O O O O O O Hf O O O O O O O Hf Hf Hf Hf O O O O O Hf O O Hf Hf O O Hf Hf O O Hf Hf O Hf Hf O O Te O O Te O O La Te Te O La O O O O O O O O Te O Te O", "tags": "00011101110100101100001110110011101000110001010010101100001001111000111112211211212111211122221112222112222221121112112221112222221211211211122111111111111111111111111", "positions_angstrom": [[0.65, 7.372, 8.697], [7.923, 1.244, 8.926], [8.606, 9.774, 5.913], [3.054, 3.068, 13.539], [2.794, 9.312, 10.714], [7.774, 6.754, 10.096], [7.054, 9.508, 6.356], [6.623, 7.204, 11.141], [8.117, 2.841, 9.3], [5.727, 7.956, 12.296], [3.577, 5.791, 7.288], [0.507, 8.324, 17.502], [9.646, 9.429, 8.221], [1.666, 3.479, 5.361], [8.9, 7.892, 10.202], [0.365, 2.667, 7.459], [10.296, 5.05, 12.259], [2.161, 6.563, 10.922], [6.63, 6.561, 7.091], [2.725, 1.775, 6.983], [2.504, 6.864, 6.689], [7.392, 6.573, 8.536], [3.754, 3.055, 12.082], [1.277, 0.986, 11.527], [6.651, 3.126, 11.844], [6.426, 0.661, 8.663], [5.551, 0.397, 9.962], [9.894, 4.578, 10.804], [10.016, 9.482, 6.653], [9.395, 3.806, 5.588], [0.687, 4.715, 9.832], [8.538, 5.374, 10.39], [5.7, 9.607, 12.224], [0.58, 0.2, 6.47], [8.298, 7.748, 19.377], [1.262, 1.297, 7.472], [8.175, 3.65, 7.901], [7.003, 2.709, 5.662], [6.833, 3.275, 10.226], [4.215, 7.52, 11.97], [0.353, 3.848, 6.312], [1.536, 0.612, 8.901], [5.041, 6.431, 7.38], [5.217, 3.762, 12.227], [3.737, 4.37, 6.542], [2.684, 7.906, 11.673], [5.783, 1.675, 5.971], [3.136, 2.977, 5.977], [9.399, 3.019, 10.324], [4.432, 2.27, 5.244], [1.766, 8.088, 12.952], [7.929, 3.869, 6.315], [2.209, 5.157, 10.145], [1.615, 10.356, 10.341], [6.676, 9.743, 7.929], [6.801, 7.912, 6.186], [5.627, 1.62, 7.606], [6.175, 0.134, 5.529], [4.063, 1.456, 11.758], [0.434, 5.36, 6.929], [0.163, 8.031, 6.236], [10.131, 8.448, 9.38], [0.304, 9.409, 10.491], [6.638, 1.507, 12.127], [9.652, 8.361, 15.588], [0.928, 6.899, 7.142], [2.892, 5.455, 8.719], [7.207, 5.324, 6.204], [5.434, 0.554, 11.558], [8.878, 3.29, 13.928], [2.934, 3.918, 10.971], [4.379, 8.373, 15.768], [8.693, 8.841, 20.924], [1.555, 0.059, 22.743], [10.299, 8.164, 24.753], [6.816, 3.179, 20.956], [4.964, 8.587, 20.806], [3.302, 1.476, 23.226], [8.52, 5.018, 19.395], [1.627, 8.028, 18.905], [6.803, 0.106, 24.698], [10.25, 10.422, 13.686], [10.3, 6.724, 23.23], [3.392, 4.413, 20.444], [10.402, 9.798, 17.868], [8.803, 3.338, 20.622], [5.05, 7.839, 22.939], [3.249, 9.726, 20.509], [1.705, 8.556, 20.868], [1.463, 4.697, 18.846], [5.051, 9.312, 24.328], [8.562, 5.31, 22.744], [3.301, 0.106, 24.699], [8.548, 7.836, 22.942], [10.336, 5.912, 19.419], [0.06, 9.748, 20.64], [6.808, 8.931, 21.414], [6.797, 8.165, 24.756], [5.051, 2.59, 22.936], [6.803, 5.355, 24.698], [5.052, 4.062, 24.327], [1.717, 3.268, 20.638], [6.815, 1.402, 17.593], [10.304, 5.355, 24.703], [3.302, 5.357, 24.701], [3.302, 8.166, 24.754], [8.562, 0.059, 22.744], [1.554, 5.309, 22.744], [10.304, 0.104, 24.701], [3.437, 4.51, 18.172], [9.242, 2.427, 18.833], [8.552, 2.588, 22.941], [3.169, 1.85, 21.18], [0.003, 4.378, 20.906], [10.224, 6.913, 17.677], [1.551, 7.837, 22.943], [4.218, 2.724, 18.567], [3.63, 1.037, 19.315], [3.3, 6.727, 23.228], [6.799, 6.726, 23.23], [1.552, 9.312, 24.329], [5.647, 5.502, 15.46], [5.39, 5.082, 18.81], [10.249, 1.848, 21.127], [5.056, 0.063, 22.743], [10.303, 2.915, 24.75], [8.552, 9.31, 24.328], [6.8, 2.916, 24.752], [1.554, 2.587, 22.939], [1.554, 4.061, 24.328], [6.836, 6.569, 18.695], [3.304, 2.915, 24.753], [5.124, 7.924, 18.903], [10.342, 0.754, 19.279], [6.801, 1.478, 23.228], [8.282, 0.055, 19.693], [3.573, 6.221, 16.942], [8.555, 4.061, 24.328], [3.399, 8.384, 17.54], [3.325, 7.27, 21.202], [5.382, 4.556, 20.774], [10.303, 1.474, 23.227], [5.053, 5.312, 22.742], [5.512, 0.108, 19.754], [9.952, 0.965, 12.108], [5.939, 7.43, 13.817], [1.697, 8.312, 16.42], [6.835, 10.267, 18.432], [9.359, 4.478, 14.893], [1.592, 1.782, 19.156], [0.11, 6.735, 13.814], [7.333, 6.481, 15.51], [4.124, 6.665, 15.038], [7.81, 3.755, 12.757], [8.104, 3.163, 16.945], [6.319, 6.378, 20.88], [10.384, 7.183, 21.06], [8.579, 8.293, 13.149], [7.623, 5.397, 17.075], [6.837, 7.728, 16.814], [10.168, 2.559, 13.084], [3.474, 10.296, 17.775], [8.254, 2.145, 14.867], [8.669, 9.528, 14.523], [3.056, 3.561, 16.359], [1.837, 3.488, 14.969], [1.782, 5.3, 14.624]]}, "structure_after_r2SCAN": {"cell_angstrom": [10.5, 10.5, 30.0], "elements": "O O O O O Si Si O Si Si Si Si O O O O O O Si O O O Si O Si Si O Si Si O O O O O O Si O O O O Si O O O O Si Si Si O O O Si Si Si O O O O O O O Si O O O Si O O Si Si O O Hf O O O Hf Hf O O O O Hf O O Hf O O Hf O Hf O O O Hf O O O O O Hf Hf O O O O O O O Hf O O O O O O O Hf Hf Hf Hf O O O O O Hf O O Hf Hf O O Hf Hf O O Hf Hf O Hf Hf O O Te O O Te O O La Te Te O La O O O O O O O O Te O Te O", "tags": "00011101110100101100001110110011101000110001010010101100001001111000111112211211212111211122221112222112222221121112112221112222221211211211122111111111111111111111111", "positions_angstrom": [[0.65, 7.372, 8.697], [7.923, 1.244, 8.926], [8.606, 9.774, 5.913], [2.963, 3.002, 13.457], [2.845, 9.32, 10.58], [7.794, 6.771, 10.071], [7.054, 9.508, 6.356], [6.603, 7.347, 10.974], [8.112, 2.837, 9.306], [5.72, 7.964, 12.192], [3.577, 5.791, 7.288], [1.017, 8.227, 17.292], [9.646, 9.429, 8.221], [1.666, 3.479, 5.361], [8.961, 7.862, 10.234], [0.365, 2.667, 7.459], [10.301, 5.064, 12.224], [2.122, 6.58, 10.934], [6.63, 6.561, 7.091], [2.725, 1.775, 6.983], [2.504, 6.864, 6.689], [7.392, 6.573, 8.536], [3.734, 3.049, 12.037], [1.325, 0.94, 11.58], [6.634, 3.103, 11.84], [6.426, 0.661, 8.663], [5.566, 0.366, 9.96], [9.87, 4.571, 10.781], [10.016, 9.482, 6.653], [9.395, 3.806, 5.588], [0.661, 4.746, 9.804], [8.491, 5.378, 10.432], [5.611, 9.598, 12.226], [0.58, 0.2, 6.47], [8.826, 7.302, 19.248], [1.262, 1.297, 7.472], [8.175, 3.65, 7.901], [7.003, 2.709, 5.662], [6.814, 3.261, 10.22], [4.207, 7.484, 11.934], [0.353, 3.848, 6.312], [1.536, 0.612, 8.901], [5.041, 6.431, 7.38], [5.196, 3.752, 12.225], [3.737, 4.37, 6.542], [2.72, 7.966, 11.568], [5.783, 1.675, 5.971], [3.136, 2.977, 5.977], [9.389, 3.032, 10.308], [4.432, 2.27, 5.244], [1.791, 8.293, 12.806], [7.929, 3.869, 6.315], [2.182, 5.17, 10.136], [1.628, 10.372, 10.345], [6.676, 9.743, 7.929], [6.801, 7.912, 6.186], [5.627, 1.62, 7.606], [6.175, 0.134, 5.529], [4.052, 1.466, 11.686], [0.434, 5.36, 6.929], [0.163, 8.031, 6.236], [10.153, 8.459, 9.384], [0.338, 9.401, 10.488], [6.612, 1.494, 12.13], [10.115, 8.209, 15.54], [0.928, 6.899, 7.142], [2.892, 5.455, 8.719], [7.207, 5.324, 6.204], [5.42, 0.55, 11.552], [8.903, 3.3, 13.893], [2.915, 3.94, 10.95], [4.721, 8.165, 15.381], [9.056, 8.634, 20.665], [1.896, -0.173, 22.492], [10.64, 7.932, 24.502], [7.14, 2.843, 20.801], [5.226, 8.616, 20.696], [3.643, 1.244, 22.976], [8.729, 4.682, 19.226], [2.179, 8.115, 18.631], [7.145, -0.126, 24.447], [10.79, 10.734, 14.156], [10.641, 6.492, 22.979], [3.757, 4.408, 20.203], [10.837, 9.701, 17.586], [9.116, 3.084, 20.442], [5.392, 7.607, 22.689], [3.508, 9.722, 20.347], [2.042, 8.435, 20.635], [1.801, 4.498, 18.636], [5.393, 9.08, 24.077], [8.904, 5.079, 22.493], [3.642, -0.125, 24.448], [8.889, 7.605, 22.691], [10.452, 5.745, 19.227], [0.371, 9.574, 20.362], [7.156, 8.64, 21.082], [7.139, 7.933, 24.505], [5.392, 2.358, 22.685], [7.144, 5.123, 24.448], [5.393, 3.83, 24.076], [2.075, 3.215, 20.36], [6.945, 1.389, 17.566], [10.645, 5.124, 24.452], [3.643, 5.125, 24.45], [3.643, 7.935, 24.503], [8.904, -0.173, 22.493], [1.895, 5.077, 22.493], [10.645, -0.127, 24.45], [3.767, 4.454, 17.984], [9.479, 2.227, 18.588], [8.893, 2.356, 22.69], [3.566, 1.832, 20.93], [0.302, 4.202, 20.652], [10.836, 6.79, 17.575], [1.892, 7.605, 22.692], [4.452, 2.64, 18.364], [3.904, 0.923, 19.084], [3.641, 6.495, 22.978], [7.14, 6.494, 22.979], [1.893, 9.08, 24.078], [6.311, 5.428, 15.401], [5.909, 4.79, 18.558], [10.557, 1.627, 20.886], [5.397, -0.169, 22.492], [10.645, 2.683, 24.5], [8.893, 9.079, 24.078], [7.141, 2.684, 24.501], [1.896, 2.356, 22.688], [1.895, 3.829, 24.077], [7.084, 6.471, 18.646], [3.645, 2.683, 24.502], [5.45, 7.803, 18.842], [10.623, 0.611, 19.026], [7.142, 1.246, 22.977], [8.581, -0.247, 19.361], [4.15, 6.141, 16.825], [8.896, 3.829, 24.077], [3.893, 8.265, 17.236], [3.67, 7.218, 20.984], [5.75, 4.263, 20.541], [10.644, 1.242, 22.976], [5.394, 5.08, 22.491], [5.834, 0.089, 19.759], [10.111, 0.82, 12.456], [6.164, 7.202, 13.544], [2.179, 8.271, 16.179], [6.946, 10.211, 18.271], [9.299, 4.538, 14.842], [1.904, 1.582, 18.937], [0.361, 6.787, 13.632], [7.896, 6.57, 15.506], [4.704, 6.393, 14.819], [7.8, 3.722, 12.749], [8.06, 3.25, 16.954], [6.746, 6.027, 20.703], [10.789, 6.997, 20.835], [8.643, 9.288, 13.514], [8.313, 5.595, 17.058], [7.132, 7.736, 16.76], [10.212, 2.615, 13.057], [4.32, 10.145, 17.569], [8.39, 2.119, 14.867], [9.282, 9.86, 15.147], [3.346, 3.621, 16.13], [1.933, 3.555, 14.948], [1.898, 5.345, 14.537]]}, "run_times": ["melt and quench of 2 cells with the learned potential PET-MAD, 64 runs (167 atoms): 2,096 to 5,328 s each on 4 vCPUs (AMD EPYC, Intel Xeon).", "r²SCAN relaxation, 128 runs (167 atoms): 142 to 1,165 s each on 16 vCPUs (AMD EPYC, Intel Xeon).", "HSE06 single point, 4 runs (167 atoms): 651 to 1,505 s each on 16 vCPUs (AMD EPYC, Intel Xeon)."]}